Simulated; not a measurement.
{"formula": "SrLaMg2Co", "space_group": "P4/mmm", "property": "magnetic ordering temperature, exchange couplings and magnons", "method": {"name": "r²SCAN linear response, with a classical Monte Carlo", "program": "The DFT code and UppASD 6.0.2"}, "notes": ["The spins are turned slightly, with all the electrons free to relax, and the energy is mapped on E = −Σ J e·e over pairs of unit vectors, so a positive J favours parallel spins.", "The response is on a k-mesh of 343 points, with 112 empty bands and a smearing of 0.1 eV.", "The Curie–Weiss temperature is much rougher than an ordering temperature, and can have the wrong sign where couplings compete.", "A coupling's neighbours are the number of such pairs that an atom of its first site has, on average.", "The remaining notes are on the crystal's structure and ground state.", "r²SCAN puts the magnetic metals Cr, Fe and Co too low in energy beside many of their compounds, so one that has been made can seem unstable, most of all where that element is among its competing phases.", "r²SCAN can give a metal moments that are too large, or that the real one lacks, and can choose the wrong order."], "caution": "Some of these results are doubtful; see the notes after them.", "structure": {"cell": {"a": 5.33, "c": 4.984}, "sites": [["Sr", "1a", 0, 0, 0], ["La", "1c", 0.5, 0.5, 0], ["Mg", "2e", 0, 0.5, 0.5], ["Co", "1d", 0.5, 0.5, 0.5]], "relaxed_in": "r²SCAN", "starting_structure": "a calculated one from the Alexandria database"}, "values": {"neel_temperature_K": 154, "mean_field_temperature_K": 201, "curie_weiss_temperature_K": -109, "model_keeps_the_order": true, "magnon_bandwidth_meV": 255, "fastest_magnon_speed_km_per_s": 110, "mean_spins_with_what_they_induce_μB": {"Co": 0.46}, "chief_couplings": [{"pair": "Co–Co", "distance_Å": 4.98, "neighbours": 2, "spins": "opposed", "J_meV": -3.6}, {"pair": "Co–Co", "distance_Å": 5.33, "neighbours": 4, "spins": "opposed", "J_meV": -8.6}, {"pair": "Co–Co", "distance_Å": 7.3, "neighbours": 8, "spins": "parallel", "J_meV": 0.7}, {"pair": "Co–Co", "distance_Å": 7.54, "neighbours": 4, "spins": "parallel", "J_meV": 1.0}, {"pair": "Co–Co", "distance_Å": 9.04, "neighbours": 8, "spins": "opposed", "J_meV": 0.29}, {"pair": "Co–Co", "distance_Å": 9.97, "neighbours": 2, "spins": "parallel", "J_meV": 1.7}]}, "ground_state": {"method": "r²SCAN", "program": "dft", "energy_above_hull_meV_per_atom": 98, "magnetic_order": "antiferromagnetic"}, "notes_on_the_results": {"notes": ["In this calculation it is a metal.", "All of one atom's couplings add up to: Co +51.9 meV. In such a sum each counts as positive where it favours this order. The model fades them out between 7 and 14 Å, and each sum is of the faded ones, though the chief couplings are given whole. In the model, parallel spins lie 40 meV per spin above this order, with the structure held.", "In the model this order is stable against every small turn, so no spiral, canting or other order lies lower.", "Moments this small change their size as they turn, which the model leaves out, so the temperatures may be wrong by a factor of two or more.", "The magnons are from linear spin-wave theory without anisotropy. The higher magnons would be broadened by the electrons' spin flips. The model holds these small moments at a fixed size, so its magnons may be far off."]}, "run_times": {"this_property": ["r²SCAN single point (10 atoms, 75 k-points, spin-polarised, light settings): 15 s on 4 vCPUs (AMD EPYC).", "r²SCAN single point with exchange couplings (10 atoms, 7×7×7 k-mesh, spin-polarised): 7.0 min on 16 vCPUs (AMD EPYC).", "UppASD, classical Heisenberg Monte Carlo temperature scan with the model's ground state and spin waves (2 spins and 80 couplings per cell, supercells of some thousands of spins): 30 s on 16 vCPUs (AMD EPYC).", "Together these used 2.0 vCPU-hours."]}}